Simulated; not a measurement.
{"series": "Core levels after adsorption of the compounds MCl4 on Si(100)-(2×1), with one NH₂ and one H on each dimer, and every NH₂ on the same side of the row", "what_changes": "the central atom M", "about": "These values are gathered from the members' own records, and the series may have further members that aren't given here. A pair of members is compared in the methods that have both. The methods disagree on it if two put it in opposite orders, each by more than any stated margin, and it's otherwise too close to tell if one is within that margin. Signs are counted likewise. A percentage is null where the mean size is within the margin. Agreement between methods doesn't show that they're right.", "quantities": [{"quantity": "shift of the named atom's line from the free molecule's, in eV", "methods_and_checks": ["Plane-wave PAW DFT in VASP 6.6.1, as the difference of total energies with and without a core hole, corrected on a surface for the hole's periodic images. Each functional takes the same structure, which r²SCAN+rVV10 in our DFT code relaxed, mostly from a learned potential's proposal. Each element's binding energies are tied to one measured line, so the functionals' agreement on their size shows little, and it's their changes between members that test them. The runs have a frozen core, and on our test molecules r²SCAN's 2p shifts of Al, Si, P and S were on average 6 to 7% larger than all-electron PySCF's, by up to 0.6 eV, and some metals' were off by as large a share or more. A small shift whose initial- and final-state parts nearly cancel can be off by a larger one. A member with unlike atoms of an element gives the sort that its note names. Unless the quantity names an element, that atom can be of another element from one member to the next, as the one that binds comes first. Outside metals each face has its own zero, its vacuum level, so a change of binding energy between faces includes that of their potentials, and spectra wouldn't show it as it stands. Members can differ in their site and coverage, and their own records have the known errors."], "members": [{"member": "SiCl4", "note": "2p3/2 of Si in SiCl4, bonded to 4 Cl, and to N of the surface; counted from free SiCl4's Si bonded to 4 Cl; its own record has a doubt; its sort is unchecked against measurements. Its energy was slow to settle, probably as electrons drifted into a level that the hole pulls down, so every functional's value may include some or all of that transfer.", "r²SCAN": -2.65, "HSE06": -2.61, "PBEsol": -2.71}, {"member": "ZrCl4", "note": "3d5/2 of Zr in ZrCl4, bonded to 4 Cl, and to 2 N of the surface; counted from free ZrCl4's Zr bonded to 4 Cl; its own record has a doubt; its sort is unchecked against measurements. Its energy was slow to settle, probably as electrons drifted into a level that the hole pulls down, so every functional's value may include some or all of that transfer.", "r²SCAN": -3.07, "HSE06": -3.06, "PBEsol": -3.12}, {"member": "HfCl4", "note": "4f7/2 of Hf in HfCl4, bonded to 4 Cl, and to 2 N of the surface; counted from free HfCl4's Hf bonded to 4 Cl; its own record has a doubt; its sort is unchecked against measurements. Its energy was slow to settle, probably as electrons drifted into a level that the hole pulls down, so every functional's value may include some or all of that transfer.", "r²SCAN": -3.05, "HSE06": -3.06, "PBEsol": -3.11}], "agreement": {"margin": 0.1, "all methods": {"on_each_member's_sign": {"agree": 3, "disagree": 0}, "on_each_pair's_order": {"agree": 2, "disagree": 0, "too_close_to_tell": 1}}, "HSE06 against r²SCAN": {"on_each_member's_sign": {"agree": 3, "disagree": 0}, "on_each_pair's_order": {"agree": 2, "disagree": 0, "too_close_to_tell": 1}, "mean_difference": 0.0133, "mean_absolute_difference_as_percent_of_the_mean_size": 0.7, "mean_absolute_difference_in_changes_between_members_as_percent_of_their_mean_size": 11.9}, "PBEsol against r²SCAN": {"on_each_member's_sign": {"agree": 3, "disagree": 0}, "on_each_pair's_order": {"agree": 2, "disagree": 0, "too_close_to_tell": 1}, "mean_difference": -0.0567, "mean_absolute_difference_as_percent_of_the_mean_size": 1.9, "mean_absolute_difference_in_changes_between_members_as_percent_of_their_mean_size": 2.4}}}, {"quantity": "Cl 2p3/2 binding energy from the clean face's vacuum level, in eV", "methods_and_checks": ["Plane-wave PAW DFT in VASP 6.6.1, as the difference of total energies with and without a core hole, corrected on a surface for the hole's periodic images. Each functional takes the same structure, which r²SCAN+rVV10 in our DFT code relaxed, mostly from a learned potential's proposal. Each element's binding energies are tied to one measured line, so the functionals' agreement on their size shows little, and it's their changes between members that test them. The runs have a frozen core, and on our test molecules r²SCAN's 2p shifts of Al, Si, P and S were on average 6 to 7% larger than all-electron PySCF's, by up to 0.6 eV, and some metals' were off by as large a share or more. A small shift whose initial- and final-state parts nearly cancel can be off by a larger one. A member with unlike atoms of an element gives the sort that its note names. Unless the quantity names an element, that atom can be of another element from one member to the next, as the one that binds comes first. Outside metals each face has its own zero, its vacuum level, so a change of binding energy between faces includes that of their potentials, and spectra wouldn't show it as it stands. Members can differ in their site and coverage, and their own records have the known errors."], "members": [{"member": "SiCl4", "note": "2p3/2 of Cl in SiCl4, bonded to Si; the mean of 1 at 203.16 and 3 at 203.64 in r²SCAN; its sort is unchecked against measurements", "r²SCAN": 203.52, "HSE06": 203.52, "PBEsol": 203.49}, {"member": "ZrCl4", "note": "2p3/2 of Cl in ZrCl4, bonded to Zr; its sort is unchecked against measurements", "r²SCAN": 202.67, "HSE06": 202.68, "PBEsol": 202.68}, {"member": "HfCl4", "note": "2p3/2 of Cl in HfCl4, bonded to Hf; its sort is unchecked against measurements", "r²SCAN": 202.71, "HSE06": 202.71, "PBEsol": 202.73}], "agreement": {"margin": 0.1, "all methods": {"on_each_member's_sign": {"agree": 3, "disagree": 0}, "on_each_pair's_order": {"agree": 2, "disagree": 0, "too_close_to_tell": 1}}, "HSE06 against r²SCAN": {"on_each_member's_sign": {"agree": 3, "disagree": 0}, "on_each_pair's_order": {"agree": 2, "disagree": 0, "too_close_to_tell": 1}, "mean_difference": 0.00333, "mean_absolute_difference_as_percent_of_the_mean_size": 0.0, "mean_absolute_difference_in_changes_between_members_as_percent_of_their_mean_size": 1.2}, "PBEsol against r²SCAN": {"on_each_member's_sign": {"agree": 3, "disagree": 0}, "on_each_pair's_order": {"agree": 2, "disagree": 0, "too_close_to_tell": 1}, "mean_difference": 0.0, "mean_absolute_difference_as_percent_of_the_mean_size": 0.0, "mean_absolute_difference_in_changes_between_members_as_percent_of_their_mean_size": 5.9}}}]}